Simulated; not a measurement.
{"formula": "C14H12Br2N2Pb", "space_group": "C2/c", "property": "refractive index and optical absorption", "method": {"name": "r²SCAN+rVV10 by independent particles, moved to HSE06's gap, without excitons, local fields, phonons or spin–orbit coupling", "program": "dft", "known_error": "In our tests on 54 crystals with direct gaps over 1.2 eV, it missed the refractive index measured below the gap by 3% on average, while Abbe numbers were about a quarter too high, and absorption near the edge was often only half the measured."}, "notes": ["Local fields would lower the index and the absorption most for light polarised perpendicular to its chains. If p, d or f levels of Pb form a band edge, spin–orbit coupling mixes them, which can brighten a weak or forbidden transition, though not one that parity forbids, and can shrink the spread between polarisations.", "The onsets share the error of HSE06's gap. In our tests on 150 semiconductors to which it gave 1 to 4 eV, HSE06 missed the measured gap by 0.3 eV on average, and was up to about 1 eV too narrow in ionic ones.", "In our tests on five halides of Tl or Pb, HSE06's gap with the coupling was 0.4 to 1.0 eV narrower than the measured one.", "Coordinates of k are in the reciprocal axes of the conventional cell.", "The remaining notes are on the crystal's structure and ground state.", "Without spin–orbit coupling, the gap in r²SCAN+rVV10 of a halide of Tl or Pb is typically about 10% too narrow."], "caution": "Some of these results are doubtful; see the notes after them.", "values": {"refractive_index_at_long_wavelengths": 1.94, "electronic_permittivity": 3.78, "refractive_index_at_589_nm": 2.03, "refractive_index_at_589_nm_by_polarisation": {"at 22° from c": 1.8, "along b": 2.07, "at 44° from a": 2.21}, "birefringence_at_long_wavelengths": 0.336, "birefringence_at_589_nm": 0.405, "abbe_number": 13, "onset_of_direct_absorption_at_1_per_μm_eV": 3.34, "onset_above_band_gap_eV": 0.19, "onset_of_direct_absorption_at_10_per_μm_eV": 3.87, "direct_absorption_at_589_nm_per_μm": 0, "efficiency_of_an_ideal_solar_cell_0.5_μm_thick_by_direct_absorption_percent": 2.1}, "structure": {"cell": {"a": 18.431, "b": 11.809, "c": 7.31, "beta": 111.96}, "sites": [["N", "8f", 0.0743, 0.2886, 0.3972], ["H", "8f", 0.0653, 0.3234, 0.8829], ["H", "8f", 0.1588, 0.137, 0.7072], ["H", "8f", 0.178, 0.4288, 0.1065], ["H", "8f", 0.1772, 0.12, 0.4886], ["H", "8f", 0.2426, 0.3864, 0.7334], ["H", "8f", 0.2464, 0.191, 0.694], ["Pb", "4e", 0, 0.1024, 0.25], ["C", "8f", 0.036, 0.4024, 0.8228], ["C", "8f", 0.0383, 0.3883, 0.3268], ["C", "8f", 0.0743, 0.4937, 0.3995], ["C", "8f", 0.1455, 0.2887, 0.5381], ["C", "8f", 0.1492, 0.4916, 0.5489], ["C", "8f", 0.1842, 0.1779, 0.6105], ["C", "8f", 0.1846, 0.3901, 0.6186], ["Br", "8f", 0.0997, 0.106, 0.009]], "relaxed_in": "r²SCAN+rVV10", "starting_structure": "a measured one from the Crystallography Open Database"}, "ground_state": {"method": "r²SCAN+rVV10", "program": "dft", "energy_above_hull_meV_per_atom": 142, "magnetic_order": "none"}, "notes_on_the_results": {"notes": ["Every transition is moved up by 0.71 eV, which makes the least direct gap 3.15 eV, as in HSE06. That is also its band gap.", "The transition across r²SCAN+rVV10's least direct gap, at the zone-boundary point k = (1, 0, 0), is weak: its Kane energy 2|p|²/m is 0.02 eV, as a mean over polarisations. The first transition at that point whose mean Kane energy is 1 eV or more lies 0.90 eV higher.", "Some polarisation reaches 1 per μm at 3.20 eV, and each has done so by 3.61 eV. But they don't all reach it at once until 3.80 eV.", "Up to 10 eV, the mean ε₂, smoothed, has peaks of 7.8 at 4.4 eV, 5.8 at 5.8 eV, 3.7 at 6.6 eV and 2.4 at 7.4 eV.", "Sunlight (AM1.5G) offers 1.2 mA/cm² above the band gap of 3.15 eV, of which a film 500 nm thick on a mirror, with no reflection at its front, absorbs 0.8. With only the radiative loss of a perfect absorber with that gap, a film's efficiency would be 2.1%.", "Spin–orbit coupling, which is left out, narrows the least direct gap by 0.07 eV, and may move the onsets by as much."]}, "run_times": {"this_property": ["HSE06 single point with band energies (62 atoms, 12 k-points, bands at 3 k-points): 43 s on 32 vCPUs (AMD EPYC).", "r²SCAN+rVV10 single point with independent-particle optics, 2 runs (62 atoms, 24 k-points): 37 s (1 k-point for the optics, 84 empty bands) and 10 min (167 empty bands) on 16 vCPUs (AMD EPYC).", "Together these used 3.3 vCPU-hours."]}}